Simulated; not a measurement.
{"material": "amorphous SiO₂/largely crystalline HfO₂ with an oxide layer of Nd, at 3.6×10¹⁴ cations/cm²", "family": "thinner and thicker dipole layers between amorphous silica and largely crystalline hafnia", "design": {"dopant": "Nd", "codopant": null, "share": 50, "cations": 4}, "added_cations_1e14_per_cm2": {"Nd": 3.63}, "method": "Learned potentials made this structure. NEP89 quenched the two films, and PET-MAD relaxed them, and then, with every mass set to 25 u, melted the middle of the stack at 5000 K, held it at 3200 K for 4.5 ps, cooled it to 1400 K in 9 ps and then to 100 K, and relaxed it. r²SCAN in our DFT code at 500 eV (PAW, Γ point, dipole correction) then relaxed it for up to 12 steps, towards 0.12 eV/Å. Atoms tagged 0 stayed where the potentials put them, and those tagged 2 moved as one body. The undoped stacks' and crystalline oxides' values were calculated beforehand in our DFT code, with the same PAW files. A threshold shift is the vacuum step of a blank, which is the same stack with a layer of HfO₂, less this stack's. The learned potential is poor for open 4f shells, so it melted La in place of Nd, and only the DFT relaxation tells the two apart. There Nd is trivalent, with its 4f electrons held in the core, so their levels are left out of the gap. The blank's layer has as many cations as this one. What HSE06 adds to the blank is taken from a blank with eight. No cell was tested for whether bonds still join the silica to the hafnia.", "check_against_measurements": "At this dose the method failed its check. With La, Al and Y, mean shifts from the blank were 0.165 V off, where predicting no shift gives 0.166, though the three came out in the measured order. From the stack with no layer, which wasn't the check's zero, they were 0.05 V off. The measured values were interpolated or scaled from other doses, and the other elements and quantities are unchecked at this one. No measured shift was compared for Nd.", "limits": "There is no silicon channel, gate metal or fixed charge, and the layer was put at the interface by hand. The potentials have no explicit long-range electrostatics. PET-MAD's energies favour large dipoles more than r²SCAN's do, so it probably exaggerates differences between layers. The slab's free faces can set its gap. The melt's height is fixed by an assumed volume for each oxide, which the added thickness mostly repeats.", "note": "This is one small glass. Its step scatters from glass to glass by 0.6 to 1.2 V, depending on the layer, so only the mean of many is a prediction. A state's shares are as our DFT code divides it among the atoms, and another division would give other shares.", "caution": "Some of these results are doubtful; see the notes after them.", "zero_of_the_shifts": "The blank only adds HfO₂ to HfO₂, which should shift nothing, yet its vacuum step lies 0.21 ± 0.05 V from that of the stack with no layer, for an unknown cause. So the zero of these shifts is unsure by about that much, and those from the blank were mostly more negative than the measured ones.", "threshold_shift_of_all_cells_V": {"mean": -0.3, "standard_error": 0.073, "cells": 127, "mean_from_the_stack_with_no_layer": -0.086}, "r2SCAN": {"vacuum_step_hafnia_less_silica_eV": -0.929, "slab_gap_eV": 4.193, "highest_filled_state_shares": {"O": 0.95, "Si": 0.0, "Hf": 0.05, "Nd": 0.0}, "lowest_empty_state_shares": {"O": 0.43, "Si": 0.01, "Hf": 0.19, "Nd": 0.37}, "threshold_shift_V": -1.063, "largest_force_left_eV_per_angstrom": 0.122, "dopants": {"Nd": {"effective_coordination_number": 6.01, "oxygen_bond_angstrom": 2.433, "share_of_its_oxygens_on_Si": 0.5, "share_of_its_oxygens_on_Hf": 0.73}}, "Si_O_Si_bridges": 41, "oxygens_on_one_Si": 14, "O_O_bonds": 0}, "structure_from_the_learned_potentials": {"cell_angstrom": [10.5, 10.5, 28.0], "elements": "O O O Si O Si O Si O O O Si Si O Si O Si O O Si O O O Si Si O O O Si Si O Si O Si O Si O Si O Si O O Si O Si O O O O Si O O O O O O O O O O Si O Si O Si O O O O O Si O Hf Hf O Hf O O O O O O Hf O Hf Hf O Hf O Hf O O O O O Hf Hf Hf O O Hf O Hf O O O O Hf Hf O O O Hf O O O Hf O O Hf O O O Hf O O O O O O Hf O Hf O O O Hf O O Hf O O Hf O O O Nd Nd O O Nd Nd O O", "tags": "1110100110100011111010010000001110010101011001001011010100111100100011102221121221221211112211121112121211212121221211222122212121112122121212211111111111", "positions_angstrom": [[2.698, 5.778, 10.073], [2.891, 1.461, 11.458], [4.662, 0.211, 9.927], [3.048, 6.274, 8.562], [5.219, 5.422, 9.774], [3.704, 4.766, 6.097], [3.866, 1.414, 7.607], [3.437, 10.484, 10.987], [10.382, 8.167, 12.454], [5.513, 8.206, 5.482], [8.272, 5.155, 14.592], [8.765, 9.824, 6.415], [5.03, 0.634, 8.424], [2.208, 0.648, 5.658], [10.092, 8.049, 14.037], [8.004, 9.036, 11.666], [5.566, 6.848, 9.066], [9.236, 7.01, 10.489], [8.787, 1.83, 9.821], [8.962, 6.721, 6.606], [2.661, 3.299, 13.524], [8.94, 5.704, 7.886], [10.147, 10.12, 5.57], [4.052, 5.449, 10.957], [7.987, 1.631, 8.402], [7.657, 6.452, 5.636], [0.04, 3.918, 9.043], [5.44, 9.821, 7.533], [5.764, 9.775, 5.926], [8.961, 4.293, 8.682], [8.867, 1.125, 13.133], [7.284, 4.791, 13.398], [0.792, 1.313, 9.41], [3.611, 1.467, 6.007], [2.461, 5.691, 5.494], [7.872, 6.186, 10.664], [8.666, 0.412, 7.605], [9.282, 2.662, 12.816], [1.766, 6.825, 7.741], [0.932, 10.183, 9.275], [6.324, 6.992, 7.68], [8.031, 4.726, 9.971], [3.561, 2.676, 12.311], [6.371, 1.542, 8.474], [6.106, 6.777, 6.074], [0.815, 8.819, 14.797], [8.414, 3.063, 7.752], [5.112, 5.533, 5.671], [2.25, 9.781, 10.132], [1.471, 6.856, 6.132], [2.789, 0.804, 14.399], [10.204, 9.426, 10.036], [4.819, 0.511, 5.33], [3.996, 3.902, 11.4], [8.879, 8.308, 7.011], [4.833, 1.954, 13.053], [3.632, 4.993, 7.718], [3.628, 3.132, 5.684], [1.82, 1.996, 16.847], [10.352, 2.775, 11.568], [9.427, 8.509, 11.14], [5.78, 4.715, 13.892], [1.202, 9.896, 6.077], [1.726, 8.403, 5.597], [4.357, 1.302, 14.454], [1.096, 9.805, 7.681], [4.09, 7.516, 8.76], [7.354, 10.024, 5.598], [7.927, 3.508, 12.614], [3.977, 9.563, 12.213], [10.316, 2.468, 9.966], [10.402, 6.494, 5.864], [4.249, 9.441, 22.236], [9.506, 9.436, 22.248], [5.396, 0.688, 22.67], [3.098, 9.327, 18.594], [0.06, 0.864, 15.454], [0.47, 2.436, 20.851], [2.337, 6.668, 16.522], [5.722, 5.94, 20.851], [5.392, 4.191, 22.665], [4.136, 4.841, 17.428], [4.245, 5.937, 22.235], [8.252, 2.436, 20.665], [7.924, 2.471, 18.378], [1.587, 0.688, 21.133], [9.458, 0.978, 18.484], [0.676, 7.726, 16.712], [4.336, 7.668, 18.369], [8.203, 5.781, 18.429], [0.473, 9.438, 20.852], [8.247, 5.94, 20.664], [1.845, 0.5, 19.051], [6.984, 0.581, 18.988], [6.861, 9.35, 16.967], [1.582, 7.687, 21.129], [1.403, 2.423, 14.924], [5.886, 0.773, 16.77], [7.405, 7.703, 18.946], [2.956, 0.693, 22.608], [8.823, 0.246, 14.86], [0.149, 7.682, 22.663], [2.846, 5.97, 18.428], [5.392, 7.688, 22.666], [1.303, 4.262, 15.671], [7.404, 6.024, 12.23], [8.21, 0.688, 22.626], [5.835, 7.621, 17.026], [4.246, 2.437, 22.238], [4.542, 2.263, 15.733], [2.995, 5.934, 20.646], [9.838, 9.229, 17.315], [1.583, 4.186, 21.13], [3.001, 9.449, 20.648], [6.028, 2.491, 17.738], [5.727, 9.441, 20.856], [0.609, 0.506, 17.46], [5.234, 10.476, 14.856], [2.952, 4.189, 22.604], [9.504, 2.434, 22.247], [0.467, 5.935, 20.847], [1.93, 4.313, 19.005], [8.207, 7.688, 22.621], [6.837, 4.188, 21.147], [0.149, 4.185, 22.665], [7.814, 1.239, 16.215], [2.999, 2.436, 20.647], [4.368, 0.157, 17.9], [2.953, 7.69, 22.598], [6.925, 6.039, 16.974], [8.242, 9.593, 18.537], [8.968, 3.883, 17.312], [9.501, 5.934, 22.246], [4.874, 7.542, 15.275], [8.206, 4.187, 22.621], [8.256, 9.446, 20.665], [9.851, 4.816, 15.72], [0.153, 0.685, 22.668], [1.652, 7.705, 18.914], [6.841, 0.689, 21.15], [9.913, 6.268, 17.406], [5.726, 2.438, 20.857], [6.836, 7.689, 21.148], [10.35, 6.687, 14.906], [10.09, 3.187, 14.152], [8.685, 8.779, 14.433], [6.057, 8.234, 12.502], [3.954, 5.004, 15.147], [4.384, 6.559, 12.074], [1.988, 9.443, 16.906], [3.571, 2.644, 18.288], [3.099, 8.977, 14.51], [7.192, 4.222, 19.144], [6.702, 7.308, 10.156]]}, "structure_after_r2SCAN": {"cell_angstrom": [10.5, 10.5, 28.0], "elements": "O O O Si O Si O Si O O O Si Si O Si O Si O O Si O O O Si Si O O O Si Si O Si O Si O Si O Si O Si O O Si O Si O O O O Si O O O O O O O O O O Si O Si O Si O O O O O Si O Hf Hf O Hf O O O O O O Hf O Hf Hf O Hf O Hf O O O O O Hf Hf Hf O O Hf O Hf O O O O Hf Hf O O O Hf O O O Hf O O Hf O O O Hf O O O O O O Hf O Hf O O O Hf O O Hf O O Hf O O O Nd Nd O O Nd Nd O O", "tags": "1110100110100011111010010000001110010101011001001011010100111100100011102221121221221211112211121112121211212121221211222122212121112122121212211111111111", "positions_angstrom": [[2.739, 5.78, 10.08], [3.0, 1.338, 11.524], [4.702, 0.173, 9.914], [3.048, 6.274, 8.562], [5.278, 5.48, 9.773], [3.704, 4.766, 6.097], [3.866, 1.414, 7.607], [3.508, 10.378, 10.983], [10.672, 8.186, 12.222], [5.513, 8.206, 5.482], [8.804, 5.397, 14.348], [8.765, 9.824, 6.415], [5.03, 0.634, 8.424], [2.208, 0.648, 5.658], [10.613, 8.174, 13.821], [8.162, 9.029, 11.712], [5.58, 6.898, 9.071], [9.299, 7.056, 10.376], [8.835, 1.832, 9.802], [8.962, 6.721, 6.606], [3.105, 3.426, 13.307], [8.94, 5.704, 7.886], [10.147, 10.12, 5.57], [4.091, 5.331, 10.914], [7.987, 1.631, 8.402], [7.657, 6.452, 5.636], [0.04, 3.918, 9.043], [5.44, 9.821, 7.533], [5.764, 9.775, 5.926], [8.961, 4.293, 8.682], [9.184, 1.172, 13.279], [7.66, 4.888, 13.364], [0.874, 1.333, 9.345], [3.611, 1.467, 6.007], [2.461, 5.691, 5.494], [7.937, 6.245, 10.59], [8.666, 0.412, 7.605], [9.577, 2.681, 12.839], [1.766, 6.825, 7.741], [0.984, 10.204, 9.259], [6.324, 6.992, 7.68], [8.04, 4.757, 9.958], [3.83, 2.618, 12.091], [6.371, 1.542, 8.474], [6.106, 6.777, 6.074], [1.358, 9.01, 14.48], [8.414, 3.063, 7.752], [5.112, 5.533, 5.671], [2.282, 9.748, 10.126], [1.471, 6.856, 6.132], [3.326, 1.007, 14.31], [10.208, 9.497, 9.958], [4.819, 0.511, 5.33], [4.079, 3.712, 10.974], [8.879, 8.308, 7.011], [5.208, 2.022, 12.738], [3.632, 4.993, 7.718], [3.628, 3.132, 5.684], [2.389, 2.288, 16.635], [10.54, 2.709, 11.515], [9.54, 8.526, 11.074], [6.226, 4.753, 13.98], [1.202, 9.896, 6.077], [1.726, 8.403, 5.597], [4.898, 1.479, 14.231], [1.096, 9.805, 7.681], [4.09, 7.516, 8.76], [7.354, 10.024, 5.598], [8.248, 3.559, 12.619], [4.134, 9.429, 12.153], [10.374, 2.456, 9.924], [10.402, 6.494, 5.864], [4.994, 9.714, 21.958], [10.251, 9.709, 21.97], [6.141, 0.961, 22.392], [3.784, 9.572, 18.326], [0.619, 1.028, 15.303], [1.215, 2.709, 20.574], [3.0, 7.009, 16.14], [6.466, 6.213, 20.573], [6.137, 4.464, 22.387], [4.678, 5.054, 17.0], [4.99, 6.21, 21.957], [8.997, 2.709, 20.387], [8.545, 2.729, 18.099], [2.332, 0.961, 20.856], [10.116, 1.209, 18.306], [1.27, 7.947, 16.449], [5.044, 7.945, 17.914], [8.866, 6.056, 18.168], [1.218, 9.711, 20.575], [8.992, 6.212, 20.386], [2.588, 0.775, 18.785], [7.63, 0.829, 18.732], [7.622, 9.669, 16.551], [2.327, 7.96, 20.852], [1.88, 2.589, 14.727], [6.498, 1.112, 16.493], [8.058, 7.998, 18.665], [3.701, 0.966, 22.331], [9.351, 0.24, 14.98], [0.894, 7.955, 22.385], [3.568, 6.227, 18.088], [6.137, 7.961, 22.389], [1.86, 4.488, 15.359], [7.534, 6.085, 12.166], [8.955, 0.961, 22.349], [6.565, 7.919, 16.588], [4.992, 2.71, 21.96], [5.169, 2.458, 15.478], [3.74, 6.207, 20.368], [10.446, 9.504, 17.005], [2.328, 4.459, 20.853], [3.746, 9.722, 20.37], [6.576, 2.755, 17.573], [6.472, 9.714, 20.578], [1.256, 0.77, 17.275], [5.789, 10.661, 14.61], [3.697, 4.462, 22.326], [10.249, 2.706, 21.97], [1.212, 6.208, 20.57], [2.654, 4.599, 18.736], [8.952, 7.962, 22.343], [7.582, 4.462, 20.869], [0.894, 4.458, 22.388], [8.468, 1.591, 16.17], [3.744, 2.709, 20.369], [5.036, 0.366, 17.587], [3.698, 7.963, 22.321], [7.656, 6.371, 16.661], [8.889, 9.872, 18.287], [9.608, 4.156, 17.092], [10.246, 6.207, 21.969], [5.58, 7.793, 14.819], [8.951, 4.46, 22.343], [9.001, 9.719, 20.387], [10.404, 5.017, 15.44], [0.898, 0.958, 22.39], [2.373, 7.95, 18.626], [7.586, 0.962, 20.872], [10.59, 6.507, 17.199], [6.471, 2.711, 20.579], [7.582, 7.962, 20.87], [10.984, 6.843, 14.692], [10.513, 3.318, 14.041], [9.234, 8.821, 14.362], [6.246, 8.174, 12.484], [4.211, 5.275, 14.696], [4.388, 6.204, 12.236], [2.587, 9.697, 16.672], [4.187, 2.922, 17.97], [3.631, 9.235, 14.529], [7.847, 4.503, 18.86], [6.734, 7.377, 10.14]]}, "notes_on_the_results": {"known_limit": "Where our DFT code holds a lanthanide's 4f shell in the core, it uses pslibrary's PAW files with an added f projector. That projector was set by agreement with VASP, so a repeat in VASP isn't wholly independent. "}, "run_times": ["melt and quench of 2 cells with the learned potential PET-MAD, 64 runs (154 atoms): 2,499 to 5,071 s each on 4 vCPUs (AMD EPYC, Intel Xeon).", "r²SCAN relaxation in our DFT code, 127 runs (154 atoms): 107 to 627 s each on 16 vCPUs (AMD EPYC, Intel Xeon).", "HSE06 single point in our DFT code, 4 runs (154 atoms): 523 to 857 s each on 16 vCPUs (AMD EPYC, Intel Xeon)."]}